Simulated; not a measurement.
{"formula": "Ca3Ga2N4", "space_group": "C2/m", "property": "phonon spectrum", "method": {"name": "harmonic phonons by finite displacements in r²SCAN", "program": "The DFT code for the forces and phonopy 4.13 for the interpolation, with our own scripts for the force constants and sums", "known_error": "In our tests of r²SCAN on insulators without moments, the highest optical frequency at Γ, without any longitudinal shift, was typically 1.3% from the measured one (91 crystals) and the entropy at 298 K 1.2% (62), with nine in ten within about 6 and 4%, but one soft polar mode was 30% too low."}, "notes": ["The force constants are from frozen waves at 6 distinct wavevectors, on a superlattice that is at least 6 Å across.", "The LO–TO splitting is from Born charges and ε∞ found by perturbation theory with r²SCAN.", "The optical frequencies at Γ are without the shift of the longitudinal modes.", "On a superlattice under 10 Å across the displacements may be off by 5% or more, since it has few of the long waves on which they rest.", "The sums over the modes are given whether or not the crystal survives to each temperature, and leave out anharmonicity and thermal expansion.", "An instability between the calculated wavevectors could be missed, as could a weak one to a uniform strain.", "The Debye temperature is that of a Debye spectrum with the same mean frequency, and can lie far from the usual one, which rests on the sound waves.", "The dispersion's lines are in the reciprocal axes of the conventional cell, and run from Γ up to the wave that doubles the primitive cell. A point with * is interpolated, which is least sure for the lowest branches, and can make a real mode imaginary. At ζ = 0 the longitudinal modes have their shift for that direction. On a superlattice under 10 Å across, a low mode with * can be off by half or more, as one was in our test of HfVGe.", "Wavevectors q are in the reciprocal axes of the conventional cell.", "The remaining notes are on the crystal's structure and ground state.", "The gap in r²SCAN is typically 20 to 30% too narrow, by our tests."], "caution": "The crystal's structure or ground state is in some doubt; see the notes after the results.", "values": {"has_imaginary_modes": false, "highest_frequency_cm-1": 705, "optical_frequencies_at_gamma_cm-1": [133, 144, 157, 167, 181, 189, 225, 232, 255, 284, 294, 300, 307, 345, 355, 360, 382, 398, 445, 456, 546, 611, 614, 653], "highest_longitudinal_frequency_at_gamma_cm-1": 705, "frequencies_at_zone_boundary_cm-1": {"q = (0, 0, 1/2)": [71, 92, 105, 111, 163, 168, 173, 176, 179, 211, 227, 228, 268, 298, 299, 325, 342, 358, 364, 397, 411, 424, 464, 612, 618, 668, 678], "q = (1, 0, 1/2)": [81, 86, 127, 127, 144, 166, 168, 182, 184, 210, 217, 245, 275, 276, 304, 324, 349, 354, 357, 393, 406, 474, 499, 548, 618, 651, 671], "q = (1, 0, 0)": [103, 113, 136, 152, 152, 161, 170, 178, 186, 196, 221, 235, 254, 282, 302, 330, 348, 362, 365, 392, 395, 424, 489, 584, 622, 628, 694], "q = (1/2, 1/2, 0)": [142, 154, 154, 161, 163, 193, 195, 213, 218, 233, 257, 284, 286, 299, 321, 348, 364, 365, 392, 418, 455, 462, 496, 580, 593, 601, 611], "q = (1/2, 1/2, 1/2)": [151, 151, 159, 161, 174, 178, 193, 211, 225, 233, 258, 278, 280, 297, 334, 349, 359, 385, 387, 416, 430, 486, 494, 583, 589, 601, 611]}, "dispersion_cm-1": {"(ζ, 0, 0)": {"ζ = 0": [0, 0, 0, 133, 144, 164, 167, 181, 198, 225, 232, 255, 284, 297, 300, 327, 345, 355, 360, 386, 398, 456, 467, 590, 614, 653, 702], "ζ = 1/2*": [79, 85, 121, 123, 137, 160, 172, 179, 181, 223, 225, 231, 278, 296, 302, 328, 347, 359, 362, 388, 396, 417, 493, 587, 625, 636, 698], "ζ = 1": [103, 113, 136, 152, 152, 161, 170, 178, 186, 196, 221, 235, 254, 282, 302, 330, 348, 362, 365, 392, 395, 424, 489, 584, 622, 628, 694]}, "(0, ζ, 0)": {"ζ = 0": [0, 0, 0, 133, 144, 157, 167, 181, 189, 225, 232, 255, 284, 294, 307, 345, 348, 355, 382, 398, 445, 456, 546, 561, 611, 614, 653], "ζ = 1/2*": [152, 155, 157, 158, 168, 178, 198, 212, 229, 232, 242, 283, 284, 309, 320, 350, 368, 373, 390, 417, 429, 465, 518, 578, 589, 602, 609], "ζ = 1": [103, 113, 136, 152, 152, 161, 170, 178, 186, 196, 221, 235, 254, 282, 302, 330, 348, 362, 365, 392, 395, 424, 489, 584, 622, 628, 694]}, "(0, 0, ζ)": {"ζ = 0": [0, 0, 0, 133, 144, 167, 167, 181, 189, 225, 232, 255, 284, 295, 300, 318, 345, 355, 360, 398, 401, 456, 462, 606, 614, 653, 691], "ζ = 1/4*": [42, 52, 93, 127, 131, 171, 173, 178, 184, 224, 226, 251, 269, 298, 300, 323, 343, 355, 362, 398, 407, 437, 466, 609, 616, 658, 686], "ζ = 1/2": [71, 92, 105, 111, 163, 168, 173, 176, 179, 211, 227, 228, 268, 298, 299, 325, 342, 358, 364, 397, 411, 424, 464, 612, 618, 668, 678]}}, "density_of_states": {"bin_width_cm-1": 40, "percent_of_modes": [0, 1, 4, 12, 12, 10, 8, 9, 7, 10, 7, 4, 3, 1, 5, 7, 2, 0]}, "mean_frequency_cm-1": 323, "mean_frequency_by_element_cm-1": {"Ca": 228, "Ga": 214, "N": 449}, "debye_temperature_of_the_mean_frequency_K": 620, "widest_gap_cm-1": 0, "zero_point_energy_meV_per_atom": 60.1, "vibrational_free_energy_meV_per_atom": {"50 K": 60, "100 K": 59, "200 K": 50, "298 K": 33, "600 K": -55, "1000 K": -229}, "vibrational_entropy_J_per_K_mol_atoms": {"50 K": 0.8, "100 K": 4.1, "200 K": 12.6, "298 K": 19.9, "600 K": 35.3, "1000 K": 47.6}, "isochoric_heat_capacity_J_per_K_mol_atoms": {"50 K": 2.3, "100 K": 8.1, "200 K": 16.3, "298 K": 20.0, "600 K": 23.5, "1000 K": 24.4}, "isochoric_specific_heat_at_298_K_J_per_g_K": 0.571, "mean_on_site_force_constant_N_per_m": {"Ca": 137, "Ga": 248, "N": 180}, "rms_displacement_along_one_axis_at_298_K_Å": {"Ca": 0.075, "Ga": 0.068, "N": 0.074}, "rms_displacement_along_one_axis_at_0_K_Å": {"Ca": 0.046, "Ga": 0.038, "N": 0.056}, "rms_displacement_by_axis_at_298_K_Å": {"Ca": {"a": 0.074, "b": 0.071, "c": 0.075}, "Ga": {"a": 0.072, "b": 0.07, "c": 0.069}, "N": {"a": 0.077, "b": 0.074, "c": 0.076}}}, "structure": {"cell": {"a": 11.468, "b": 3.413, "c": 8.665, "beta": 130.07}, "sites": [["Ca", "2a", 0, 0, 0], ["Ca", "4i", 0.1781, 0, 0.7915], ["Ga", "4i", 0.3649, 0, 0.6429], ["N", "4i", 0.2401, 0, 0.3488], ["N", "4i", 0.4246, 0, 0.1304]], "relaxed_in": "r²SCAN", "starting_structure": "a calculated one from the Alexandria database"}, "ground_state": {"method": "r²SCAN", "program": "dft", "energy_above_hull_meV_per_atom": 15, "magnetic_order": "none"}, "notes_on_the_results": {"notes": ["The zone's boundary is listed only where a wave doubles the cell. The softest mode there has 54% of its kinetic energy on Ca, 32% on Ga and 14% on N, and moves the atoms mostly along a. Ca moves furthest.", "The spectrum has no gap wider than 6 cm⁻¹.", "The remaining notes are on the crystal's structure and ground state.", "The crystal lies 15 meV per atom above another structure of this formula, a measured one (COD 4323350) in space group C2/c."]}, "run_times": {"this_property": ["r²SCAN single point, 21 runs (9 atoms, 192 k-points): 13 to 26 s each on 4 vCPUs (AMD EPYC), summing to 7.8 min.", "r²SCAN single point, 60 runs (18 atoms, 96 k-points): 10 to 16 s each on 16 vCPUs (AMD EPYC), summing to 13 min.", "r²SCAN DFPT permittivity and Born charges with their ground state (9 atoms, 180 k-points, further k-points of its own for the field's response): 46 s on 16 vCPUs (AMD EPYC).", "phonopy, phonon spectrum and thermal properties from given force constants (9 atoms): 4 s on 4 vCPUs (AMD EPYC).", "phonopy, phonon density of states from given force constants (9 atoms): 2 s on 4 vCPUs (AMD EPYC).", "phonopy, phonon dispersion from given force constants (9 atoms): 1 s on 4 vCPUs (AMD EPYC).", "Together these used 4.2 vCPU-hours."]}}